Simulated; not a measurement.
{"formula": "KVOF3", "space_group": "C2/m", "property": "electric field gradients and quadrupole couplings", "method": {"name": "r²SCAN+U (U = 1 eV on V)", "program": "dft", "known_error": "In our tests on 74 crystals, none a known magnet or with a U, 83 quadrupole couplings lay typically 10% from the measured ones, but small ones can be far off, and in four salts with nearly degenerate d orbitals Fe's Mössbauer splittings were mostly 1.6 to 3 times too large."}, "notes": ["The gradients are for atoms at rest. Vzz is the tensor's principal value of largest size. A coupling is the size of eQVzz/h, for the isotope's tabulated quadrupole moment Q (Stone, IAEA, INDC(NDS)-0833, 2021). A site's number counts its element's sites in the structure's order.", "The gradients are those of the magnetic state, whose order, uneven filling of the orbitals or slight distortion can give a site a gradient or an asymmetry that the structure's symmetry forbids. Where it makes a site's atoms differ, the largest is given. An NQR line leaves out the hyperfine field of that order, which would split it.", "The remaining notes are on the crystal's structure and ground state.", "In our tests on five chlorides and bromides, the gap in r²SCAN with a U was up to 1.5 eV too narrow. We have tested no fluoride, whose gap may be several eV too narrow.", "r²SCAN+U can choose the wrong magnetic order, or give one to a crystal that really has none.", "A U can give moments to a compound with one d electron that really has none, as it does the metal SrVO₃, and VO₂, whose ions really pair."], "caution": "The crystal's structure or ground state is in some doubt; see the notes after the results.", "structure": {"cell": {"a": 13.553, "b": 7.533, "c": 7.187, "beta": 104.49}, "sites": [["K", "4i", 0.11, 0, 0.2639], ["K", "4i", 0.3538, 0, 0.6419], ["V", "8j", 0.1446, 0.254, 0.817], ["O", "8j", 0.0248, 0.2882, 0.7767], ["F", "4i", 0.1401, 0, 0.8805], ["F", "4i", 0.3126, 0, 0.2283], ["F", "8j", 0.1671, 0.1977, 0.5777], ["F", "8j", 0.1895, 0.287, 0.095]], "relaxed_in": "r²SCAN+U (U = 1 eV on V)", "starting_structure": "a calculated one from the Materials Project"}, "values": {"sites": {"K1": {"Vzz_1e21_V_per_m2": 1.5, "asymmetry": 0.34, "isotope": "39K", "quadrupole_coupling_size_MHz": 2.19, "highest_NQR_line_MHz": 1.12}, "K2": {"Vzz_1e21_V_per_m2": -0.94, "asymmetry": 0.17, "isotope": "39K", "quadrupole_coupling_size_MHz": 1.37, "highest_NQR_line_MHz": 0.69}, "V": {"Vzz_1e21_V_per_m2": -4.88, "asymmetry": 0.2, "Vzz_axis": "at 87° to its shortest bond (to O)", "isotope": "51V", "quadrupole_coupling_size_MHz": 6.14, "highest_NQR_line_MHz": 1.31}, "O": {"Vzz_1e21_V_per_m2": -2.24, "asymmetry": 0.68, "isotope": "17O", "quadrupole_coupling_size_MHz": 1.39, "highest_NQR_line_MHz": 0.387}, "F1": {"Vzz_1e21_V_per_m2": 10.8, "asymmetry": 0.15}, "F2": {"Vzz_1e21_V_per_m2": 9.27, "asymmetry": 0.46}, "F3": {"Vzz_1e21_V_per_m2": 7.77, "asymmetry": 0.24}, "F4": {"Vzz_1e21_V_per_m2": 6.1, "asymmetry": 0.66}}}, "ground_state": {"method": "r²SCAN+U", "program": "dft", "energy_above_hull_meV_per_atom": 0, "magnetic_order": "antiferromagnetic"}, "notes_on_the_results": {"notes": ["By Löwdin's projections, V's d orbitals hold 3.15 electrons, and dxy + dx²−y² − (dxz + dyz)/2 − dz² is −0.17, with z along the axis of Vzz. These counts move charge from anions to cations, so they compare only between sites with like neighbours, and to about 0.03 electron. A positive imbalance makes Vzz more positive, but uneven p orbitals, which aren't counted, often outweigh it.", "The remaining notes are on the crystal's structure and ground state.", "The electrons with a U may settle in several states, and this is the lowest that a search found in this cell."]}, "run_times": {"this_property": ["r²SCAN+U single point with electric field gradients (24 atoms, 120 k-points, spin-polarised): 48 s on 16 vCPUs (AMD EPYC).", "r²SCAN+U single point (24 atoms, 120 k-points, spin-polarised): 62 s on 16 vCPUs (AMD EPYC).", "Together these used 29 vCPU-minutes."]}}